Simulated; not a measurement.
{"formula": "BaAl2Se4", "space_group": "Cccm", "property": "surface energy and band edges", "of": {"face": "(0 0 1)", "termination": "half a plane of Ba, with Se at 1.01 Å beneath it as cut"}, "method": {"name": "r²SCAN+rVV10 on a slab, with HSE06 for the band edges that are marked so", "program": "dft", "known_error": "In our tests on ten faces, ionisation energies were on average 0.4 eV off in HSE06 and 0.8 in r²SCAN, and up to 1.1 and 1.7 too low (MgO), and seven faces' affinities 0.3 and 0.4 eV off on average, and up to 0.9 and 1.2; the surface energy is untested."}, "notes": ["The band edges are the crystal's own, and leave out the face's states in the gap.", "The cut leaves half of one plane on each side, and a face that ends in a whole plane can have very different values.", "The cut breaks 11.4 Ba–Se (3.37 to 3.39 Å) bonds per nm², for the two new faces together.", "The slab is bare and stoichiometric. A learned potential (PET-OMat) chose its cut and starting positions, from which r²SCAN+rVV10 relaxed it, with its middle held. A reconstruction may have been missed.", "The remaining notes are on the crystal's structure and ground state.", "The gap in r²SCAN+rVV10 is typically 20 to 30% too narrow, by our tests."], "caution": "Some of these results are doubtful; see the notes after them.", "structure": {"cell": {"a": 6.192, "b": 11.353, "c": 11.385}, "sites": [["Ba", "4a", 0, 0, 0.25], ["Al", "8l", 0.0007, 0.2568, 0], ["Se", "8k", 0.25, 0.25, 0.1612], ["Se", "8l", 0.2404, 0.911, 0]], "relaxed_in": "r²SCAN+rVV10", "starting_structure": "a calculated one from the Materials Project", "slab": {"atoms": 56, "thickness_A": 22.8, "surface_cell": {"a": 6.19, "b": 11.35, "gamma": 90.0}}}, "values": {"surface_energy_J_per_m2": 0.55, "ionisation_energy_eV": 4.45, "electron_affinity_eV": 0.96, "ionisation_energy_hse06_eV": 4.74, "electron_affinity_hse06_eV": 0.72, "gap_at_face_eV": 3.18, "empty_surface_states_below_conduction_bottom_eV": 0.3, "tensile_surface_stress_averaged_over_directions_N_per_m": -0.1, "outer_atoms_move_out_from_slab_middle_A": {"Ba": -0.54}}, "ground_state": {"method": "r²SCAN+rVV10", "program": "dft", "energy_above_hull_meV_per_atom": 0, "magnetic_order": "none"}, "notes_on_the_results": {"notes": ["The lowest of the face's empty states lies only 1.27 eV under the vacuum level, and so may reach well outside the face."]}, "run_times": {"this_property": ["The learned potential PET-OMat, first guess at the structure, which DFT may not use (14 atoms): 9 s on 4 vCPUs (Intel Xeon).", "The learned potential PET-OMat, screening and relaxations of candidate slabs, 3 runs (at most 128 atoms): from 22 s (1 face) to 6.6 min (12 faces) on 16 vCPUs, summing to 7.7 min.", "r²SCAN+rVV10 relaxation in a fixed cell, 6 runs (cell with vacuum): from 24 s (28 atoms, 6 k-points, 5 steps) to 48 s (56 atoms, 6 k-points, 5 steps) on 16 vCPUs, summing to 3.5 min.", "r²SCAN+rVV10 single point, 4 runs: from 10 s (14 atoms, 48 k-points) to 2.6 min (42 atoms, 8 k-points, cell with vacuum) on 4 vCPUs, summing to 3.7 min.", "r²SCAN+rVV10 single point, 8 runs: from 9 s (28 atoms, 24 k-points) to 96 s (70 atoms, 8 k-points, cell with vacuum) on 16 vCPUs (Intel Xeon), summing to 5.0 min.", "r²SCAN+rVV10 single point with band energies, 3 runs (cell with vacuum): from 46 s (56 atoms, 8 k-points, bands at 14 k-points) to 2.1 min (70 atoms, 8 k-points, bands at 14 k-points) on 16 vCPUs, summing to 4.2 min.", "r²SCAN+rVV10 single point with band energies, 2 runs (14 atoms, bands at 1 k-point): 8 s (18 k-points) and 9 s (24 k-points) on 4 vCPUs (Intel Xeon).", "HSE06 single point with band energies (14 atoms, 18 k-points, bands at 3 k-points): 8 s on 16 vCPUs (AMD EPYC).", "HSE06 single point, 3 runs (cell with vacuum): from 25 s (28 atoms, 4 k-points) to 2.0 min (56 atoms, 2 k-points) on 16 vCPUs, summing to 3.4 min.", "Together these used 6.6 vCPU-hours.", "These runs were for 3 cuts of its faces together."]}}